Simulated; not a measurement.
{"formula": "La3Ir4P4", "space_group": "Immm", "property": "plasma frequency and Fermi velocity", "method": {"name": "r²SCAN", "program": "The DFT code and BoltzTraP2 26.3.1", "known_error": "In our tests on 28 metals, its plasma frequencies missed the measured ones by 13% in the median and were mostly too high, most of all in the magnets Fe and FeSn, at 1.7 and 2.6 times the measured."}, "notes": ["BoltzTraP2 interpolated the bands from 507 irreducible k-points. The sums over the Fermi surface are at 300 K, without spin–orbit coupling. The plasma frequency is Drude's, unscreened. All electrons are taken to have one mean free path λ, which isn't calculated. Correlations that make electrons heavier are left out."], "values": {"plasma_frequency_eV": 2.23, "rms_fermi_velocity_1e5_m_per_s": 3.24, "resistivity_times_mean_free_path_1e-16_ohm_m2": 35.1, "lowest_plasma_frequency_eV": 1.81, "highest_plasma_frequency_eV": 2.43, "resistivity_times_mean_free_path_along_best_axis_1e-16_ohm_m2": 26.4, "resistivity_times_mean_free_path_along_worst_axis_1e-16_ohm_m2": 76.2}, "structure": {"cell": {"a": 4.104, "b": 4.115, "c": 24.385}, "sites": [["La", "2a", 0, 0, 0], ["La", "4j", 0.5, 0, 0.3549], ["Ir", "4i", 0, 0, 0.247], ["Ir", "4j", 0.5, 0, 0.0975], ["P", "4i", 0, 0, 0.4498], ["P", "4j", 0.5, 0, 0.1942]], "relaxed_in": "r²SCAN", "starting_structure": "a calculated one from the Open Quantum Materials Database"}, "ground_state": {"method": "r²SCAN", "program": "dft", "energy_above_hull_meV_per_atom": 31, "magnetic_order": "none"}, "notes_on_the_results": {"notes": ["The plasma frequency is 2.43 eV along b, 2.39 along a and 1.81 along c, with a root mean square of 2.23. On their own k-mesh, these sums have 0.34 states per eV and atom at the Fermi level.", "The resistivity times λ is 26.4 × 10⁻¹⁶ Ω m² along b, 29.0 along a and 76.2 along c, with a harmonic mean of 35.1."]}, "run_times": {"this_property": ["r²SCAN single point with band energies, 5 runs (11 atoms, 240 k-points): from 18 s (bands at 186 k-points) to 40 s (bands at 320 k-points) on 16 vCPUs, summing to 2.3 min.", "BoltzTraP2, band interpolation and Boltzmann transport, 3 runs (11 atoms, 4 bands): from 3 s (86 irreducible k-points) to 3 s (507 irreducible k-points) on 4 vCPUs (AMD EPYC), summing to 9 s.", "Together these used 38 vCPU-minutes."]}}